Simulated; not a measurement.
{"formula": "RbRh(SO4)2", "space_group": "C2/m", "property": "effective masses", "method": {"name": "r²SCAN without spin–orbit coupling or phonons, as the bare bands' conductivity masses, averaged over each edge's carriers at 300 K", "program": "The DFT code and BoltzTraP2 26.3.1"}, "notes": ["A carrier's mass is the harmonic mean over directions.", "The distance to the next band is the least at one k-point, among the states within 0.1 eV of the edge.", "Values are capped at 50 mₑ. A heavier mass is only rough, and the interpolation's noise can make it far too light.", "Coordinates of k are in the reciprocal axes of the conventional cell.", "The remaining notes are on the crystal's structure and ground state.", "In our tests on compounds of Rh, Ir, Pd, Pt or Au with oxygen or a halogen, the gap in r²SCAN was typically 30 to 50% narrower than HSE06's, which may itself be too wide."], "caution": "Some of these results are doubtful; see the notes after them.", "values": {"electron_mass_mₑ": 2.1, "electron_masses_by_direction_mₑ": {"along b": 0.74, "at 8° from a": 12, "at 8° from the normal to the ab plane": "over 50"}, "electron_density_of_states_mass_mₑ": 7.5, "effective_density_of_conduction_states_at_300_K_per_cm3": 5.1e+20, "conduction_bottom_at": "zone-boundary point k = (0.5, 0.5, 0)", "distance_to_the_next_conduction_band_eV": 0.4, "hole_mass_mₑ": 3.5, "hole_masses_by_direction_mₑ": {"along b": 1.3, "at 2° from c": 13, "at 2° from the normal to the bc plane": "over 50"}, "hole_density_of_states_mass_mₑ": 10, "effective_density_of_valence_states_at_300_K_per_cm3": 8.2e+20, "valence_top_at": "zone-boundary point k = (0.5, 0.5, −0.5)", "distance_to_the_next_valence_band_eV": 0.23}, "structure": {"cell": {"a": 8.006, "b": 5.196, "c": 8.221, "beta": 97.31}, "sites": [["Rb", "2a", 0, 0, 0], ["Rh", "2c", 0, 0, 0.5], ["S", "4i", 0.381, 0, 0.6872], ["O", "4i", 0.2543, 0, 0.5397], ["O", "4i", 0.3165, 0, 0.8438], ["O", "8j", 0.0086, 0.2668, 0.3198]], "relaxed_in": "r²SCAN", "starting_structure": "a calculated one, made by putting other elements into a structure from the Materials Project or the Crystallography Open Database and relaxing it with the learned potential PET-OMat"}, "ground_state": {"method": "r²SCAN", "program": "dft", "energy_above_hull_meV_per_atom": 0, "magnetic_order": "none"}, "notes_on_the_results": {"notes": ["Electrons, whose edge lies at the zone-boundary point k = (0.5, 0.5, 0): 0.74 mₑ along b, 11.7 at 8° from a and 120 at 8° from the normal to the ab plane, with a harmonic mean of 2.09. Their density-of-states mass, with all bands and valleys, is 7.47 mₑ. At the edge's own wavevector, the next band lies 0.64 eV higher. Among the states within 0.1 eV of the edge, that vertical distance falls to about 0.40 eV.", "Holes, whose edge lies at the zone-boundary point k = (0.5, 0.5, −0.5): 1.31 mₑ along b, 13.4 at 2° from c and 73 at 2° from the normal to the bc plane, with a harmonic mean of 3.52. Their density-of-states mass, with all bands and valleys, is 10.2 mₑ. At the edge's own wavevector, the next band lies 0.47 eV lower. Among the states within 0.1 eV of the edge, that vertical distance falls to about 0.23 eV.", "The gap of these bands, 1.83 eV, is well under HSE06's with spin–orbit coupling, 3.44, but HSE06 can overstate the gaps of such compounds, so either may be the nearer."], "on_the_method": {"known_error": "We have no test on bands as narrow as its holes', whose masses depend strongly on the functional, and whose real carriers often hop as small polarons."}}, "run_times": {"this_property": ["r²SCAN single point with band energies (12 atoms, 64 k-points, bands at 86 k-points): 17 s on 4 vCPUs (Intel Xeon).", "r²SCAN single point with band energies, 4 runs (12 atoms, 64 k-points): from 12 s (bands at 273 k-points) to 14 s (bands at 282 k-points) on 16 vCPUs (AMD EPYC), summing to 51 s.", "BoltzTraP2, band interpolation and Boltzmann transport (12 atoms, 4 bands, 617 irreducible k-points): 7 s on 4 vCPUs (Intel Xeon).", "Together these used 15 vCPU-minutes."]}}